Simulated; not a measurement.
{"formula": "BaLaFeO4", "space_group": "I4mm", "property": "phonon spectrum", "method": {"name": "harmonic phonons by finite displacements in r²SCAN+U", "program": "Our DFT code for the forces and phonopy 4.13 for the dynamical matrices, with our own scripts for the force constants, their interpolation and the sums", "known_error": "In our tests of r²SCAN, 11 of 136 crystals with a measured structure had an imaginary mode, and in 7 crystals whose lowest mode was at 20i to 73i cm⁻¹, VASP's lay within 9 cm⁻¹ of it. Those tests had phonopy's usual interpolation, and not this one, which hasn't been tested against measurement. It's least sure for the softest sound waves, which it can make too stiff or too soft, above all in layers, chains or molecules."}, "notes": ["The force constants are from frozen waves at 5 distinct wavevectors, on a superlattice that is at least 7 Å across.", "Its magnetic state has less symmetry than its space group, as has any distortion that comes with it, which can split modes, and where it makes two kinds of one named point, the softer is listed.", "The LO–TO splitting is from Born charges and ε∞ found by perturbation theory in our DFT code with PBEsol+U, on the crystal as relaxed in PBEsol+U, with a U of 3.5 eV on Fe, so the longitudinal modes and the highest frequency are less sure than the rest.", "The optical frequencies at Γ are without the shift of the longitudinal modes.", "The zone's boundary is listed only where a wave doubles the cell.", "A negative frequency is an imaginary one.", "Wavevectors q are in the reciprocal axes of the conventional cell.", "The remaining notes are on the crystal's structure and ground state.", "In our tests on oxides, the gap in r²SCAN with a U missed measured ones by 0.5 eV on average, and was about as often too wide as too narrow.", "r²SCAN+U can choose the wrong magnetic order, or give one to a crystal that really has none."], "caution": "Some of these results are doubtful; see the notes after them.", "values": {"has_imaginary_modes": true, "most_imaginary_frequency_cm-1": -72, "most_imaginary_at": "q = (1/2, 1/2, 0)", "highest_frequency_cm-1": 690, "optical_frequencies_at_gamma_cm-1": [74, 74, 128, 130, 130, 193, 208, 228, 228, 249, 249, 272, 303, 303, 436, 503, 564, 564], "highest_longitudinal_frequency_at_gamma_cm-1": 628, "frequencies_at_zone_boundary_cm-1": {"q = (1/2, 1/2, 0)": [-72, -53, 110, 114, 123, 142, 150, 156, 177, 183, 249, 264, 295, 346, 349, 364, 367, 432, 461, 476, 690], "q = (1/2, 0, 1/2)": [-9, 80, 93, 102, 111, 134, 150, 179, 198, 223, 246, 277, 295, 304, 336, 338, 401, 451, 485, 553, 633], "q = (0, 0, 1)": [62, 62, 69, 69, 111, 123, 123, 146, 184, 217, 217, 259, 259, 270, 302, 302, 395, 470, 562, 565, 565]}, "dispersion_cm-1": {"(ζ, 0, 0)": {"ζ = 0": [0, 0, 0, 74, 97, 128, 130, 177, 193, 208, 228, 233, 249, 252, 272, 303, 436, 436, 503, 564, 628], "ζ = 1/4*": [59, 62, 81, 87, 108, 138, 139, 163, 183, 223, 241, 259, 262, 274, 317, 321, 401, 457, 490, 559, 632], "ζ = 1/2*": [-14, 80, 93, 99, 116, 129, 150, 174, 209, 226, 246, 277, 287, 306, 336, 337, 400, 455, 482, 553, 633], "ζ = 2/3*": [-55, 76, 92, 96, 113, 136, 144, 170, 198, 238, 248, 262, 274, 301, 324, 326, 414, 444, 481, 556, 636], "ζ = 3/4*": [-52, 72, 88, 100, 104, 137, 143, 162, 190, 231, 234, 265, 269, 291, 313, 317, 414, 445, 489, 559, 631], "ζ = 1": [62, 62, 69, 69, 111, 123, 123, 146, 184, 217, 217, 259, 259, 270, 302, 302, 395, 470, 562, 565, 565]}, "(ζ, ζ, 0)": {"ζ = 0": [0, 0, 0, 74, 97, 128, 130, 177, 193, 208, 228, 233, 249, 252, 272, 303, 436, 436, 503, 564, 628], "ζ = 1/8*": [45, 53, 73, 77, 83, 139, 149, 157, 188, 223, 233, 248, 249, 270, 301, 304, 415, 452, 495, 551, 640], "ζ = 1/4*": [38, 55, 93, 94, 112, 139, 157, 169, 177, 242, 249, 249, 267, 308, 313, 338, 390, 459, 478, 516, 663], "ζ = 3/8*": [-42, -30, 109, 109, 111, 137, 160, 169, 171, 210, 252, 268, 280, 338, 342, 357, 369, 444, 475, 478, 683], "ζ = 1/2": [-72, -53, 110, 114, 123, 142, 150, 156, 177, 183, 249, 264, 295, 346, 349, 364, 367, 432, 461, 476, 690]}, "(0, 0, ζ)": {"ζ = 0": [0, 0, 0, 74, 74, 130, 130, 170, 198, 228, 228, 249, 249, 272, 303, 303, 411, 455, 555, 564, 564], "ζ = 1/4*": [21, 21, 35, 74, 74, 129, 129, 168, 196, 226, 226, 251, 251, 272, 303, 303, 409, 457, 556, 564, 565], "ζ = 1/2*": [40, 40, 68, 74, 74, 127, 127, 163, 191, 221, 221, 255, 255, 271, 302, 303, 403, 463, 558, 564, 565], "ζ = 3/4*": [54, 54, 72, 72, 96, 124, 124, 154, 186, 218, 218, 258, 258, 270, 302, 303, 397, 468, 561, 565, 565], "ζ = 1": [62, 62, 69, 69, 111, 123, 123, 146, 184, 217, 217, 259, 259, 270, 302, 302, 395, 470, 562, 565, 565]}}, "density_of_states": {"bin_width_cm-1": 40, "percent_of_modes": [2, 6, 13, 12, 8, 6, 11, 9, 7, 3, 3, 6, 4, 3, 0, 1, 3, 1], "percent_imaginary": 2.9}, "mean_frequency_cm-1": null, "zero_point_energy_meV_per_atom": null, "vibrational_entropy_J_per_K_mol_atoms": null, "isochoric_heat_capacity_J_per_K_mol_atoms": null}, "structure": {"cell": {"a": 3.951, "c": 12.967}, "sites": [["Ba", "2a", 0, 0, 0], ["La", "2a", 0, 0, 0.2842], ["Fe", "2a", 0, 0, 0.6465], ["O", "2a", 0, 0, 0.4681], ["O", "2a", 0, 0, 0.8045], ["O", "4b", 0, 0.5, 0.1546]], "relaxed_in": "r²SCAN+U (U = 2.5 eV on Fe)", "starting_structure": "a calculated one from the Materials Project"}, "ground_state": {"method": "r²SCAN+U", "program": "our DFT code", "energy_above_hull_meV_per_atom": 33, "magnetic_order": "antiferromagnetic"}, "notes_on_the_results": {"notes": ["For the interpolation, each force constant, apart from the dipoles' part, which is summed by Ewald's method, is shared among its pair's periodic images, with weights that fall as the seventh power of their distance, and the shares are then adjusted to meet Born and Huang's conditions of rotational invariance and zero stress. That leaves the modes at the superlattice's own wavevectors as they were calculated.", "There are imaginary modes at 3 of the 5 wavevectors that were calculated. The lowest calculated mode is 72i cm⁻¹ at q = (1/2, 1/2, 0). It has 59% of its kinetic energy on O and 41% on La, and moves the atoms mostly perpendicular to c. O moves furthest. So the crystal would distort at 0 K, unless zero-point motion prevents it. Heat can make such a structure stable, which harmonic phonons can't show.", "The sums over the modes don't count as values, since they need every mode to be real. With every imaginary mode, which is 2.9% of all, taken as a real one of the same size, the sums over the zone give a mean frequency of 262 cm⁻¹, a zero-point energy of 48.8 meV per atom, and at 298 K an entropy of 27.2 and a heat capacity of 21.2 J/(K·mol of atoms).", "The forces are those of its calculated antiferromagnetic order at 0 K.", "The dispersion's lines are in the reciprocal axes of the conventional cell, and run from Γ up to the wave that doubles the primitive cell. A point with * is interpolated, which is least sure for the lowest branches, and can make a real mode imaginary, or an imaginary one real. At ζ = 0 the longitudinal modes have their shift for that direction. On a superlattice under 10 Å across, a low mode with * can be off by half or more, as one was in our test of HfVGe. The moments make some equivalent directions unlike. Each line is only one of those, and its indices don't say which.", "The remaining notes are on the crystal's structure and ground state.", "Another structure of this formula, one built by analogy with a form of BaLaGaO₄, in space group P2_12_12_1, lies 26 meV per atom below the crystal."]}, "run_times": {"this_property": ["Our DFT code, r²SCAN+U single point, 57 runs (spin-polarised): from 20 s (14 atoms, 128 k-points) to 32 s (28 atoms, 64 k-points) on 16 vCPUs (AMD EPYC), summing to 25 min.", "Our DFT code, PBEsol+U single point, 2 runs (14 atoms, spin-polarised): 14 s (48 k-points) and 23 s (200 k-points) on 4 vCPUs (AMD EPYC).", "Our DFT code, PBEsol+U relaxation (14 atoms, 48 k-points, spin-polarised, 7 steps): 27 s on 4 vCPUs (AMD EPYC).", "Our DFT code, PBEsol+U single point with band energies (14 atoms, 200 k-points, bands at 63 k-points, spin-polarised): 20 s on 16 vCPUs (AMD EPYC).", "Our DFT code, PBEsol+U single point with band energies (14 atoms, 200 k-points, bands at 10 k-points, spin-polarised): 28 s on 4 vCPUs (AMD EPYC).", "Our DFT code, PBEsol+U DFPT permittivity and Born charges with their ground state (14 atoms, 96 k-points, further k-points of its own for the field's response, spin-polarised): 29 s on 16 vCPUs (AMD EPYC).", "phonopy, phonon spectrum and thermal properties from given force constants (7 atoms): 2 s on 4 vCPUs (AMD EPYC).", "phonopy, phonon spectrum and thermal properties from given force constants (7 atoms): 10 s on 1 vCPU (Intel Xeon).", "phonopy, phonon density of states from given force constants (7 atoms): 4 s on 1 vCPU (Intel Xeon).", "phonopy, phonon dispersion from given force constants (7 atoms): 1 s on 1 vCPU (Intel Xeon).", "Together these used 7.1 vCPU-hours."]}}